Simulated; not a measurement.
{"series": "Crystals of M(BH4)4 (BH4 is [BH4-])", "what_changes": "the metal M, or the crystal's form", "about": "These values are gathered from the members' own records, and the series may have further members that aren't given here. A pair of members is compared in the methods that have both. The methods disagree on it if two put it in opposite orders, each by more than any stated margin, and it's otherwise too close to tell if one is within that margin. Signs are counted likewise. A percentage is null where the mean size is within the margin. Agreement between methods doesn't show that they're right.", "quantities": [{"quantity": "the static energy of sublimation, in kJ/mol", "methods_and_checks": ["Plane-wave PAW DFT in VASP 6.6.1, at 520 eV, without spin–orbit coupling. rev-vdW-DF2 relaxed the crystal, with its cell and in its starting symmetry unless a mode at Γ proved clearly unstable, and the free molecule. r²SCAN-D4, r²SCAN+rVV10 and, in all but the dearest crystals, PBE0-D4 are single points on those structures. The compound is taken to stay this crystal and to evaporate whole: melting, other crystal forms, the loss of a ligand and decomposition weren't calculated, so a value doesn't show that it can be sublimed. In a check against measurements, rev-vdW-DF2 met our marks for enthalpies and temperatures, but missed our mark for changes between like compounds. They're mostly halides, carbonyls, cyclopentadienyls and β-diketonates, with no amide or alkoxide. Some vibrations, single points and gases' shapes were redone after its first scores. On 69 measured crystals the enthalpy's mean error was 13% in rev-vdW-DF2, 13% in r²SCAN-D4, 19% in r²SCAN+rVV10 and 11% in PBE0-D4, with biases of +8%, +3%, +17% and +3%. Part of that is the measurements', as two of one compound differ by 13% on average, in the 39 that have several. In rev-vdW-DF2 the change between 92 like pairs was off by 14 kJ/mol (81% of its mean size), with the right sign in 40 of the 53 changes of 10 kJ/mol or more. On 29, the kelvins at which a measured pressure is reached were off by 8%, 12%, 8% and 12%, in that order of methods, and the pressures by a mean 1.0, 1.6, 1.0 and 1.7 powers of ten. For the 16 metal-organics, hypothetical packings included, log10 of the calculated pressure over the measured one averaged +1.2, +1.9, +0.1 and +2.4, and 9 M(acac)3's entropies of sublimation were 12 to 20% too high, which r²SCAN+rVV10's high enthalpies offset. Hypothetical packings were off by 24% in 25 enthalpies and 15% in 6 temperatures, in rev-vdW-DF2. The worst temperature, ZrBr4's, was off by -44%."], "members": [{"member": "Zr(BH4)4 in P-43m, COD 1508533", "note": "The crystal has an imaginary mode, of 174i cm⁻¹, so the entropy is less sure, and a lower structure may lie near.", "rev-vdW-DF2": 64.9, "r²SCAN-D4": 45.1, "r²SCAN+rVV10": 53.8, "PBE0-D4": 49.7}, {"member": "Hf(BH4)4 in P-43m, hypothetical, packed as its analogue in COD 1508533", "note": "The crystal has an imaginary mode, of 182i cm⁻¹, so the entropy is less sure, and a lower structure may lie near.", "rev-vdW-DF2": 65.5, "r²SCAN-D4": 45.4, "r²SCAN+rVV10": 54.3, "PBE0-D4": 50.6}], "agreement": {"margin": 2.0, "all methods": {"on_each_member's_sign": {"agree": 2, "disagree": 0}, "on_each_pair's_order": {"agree": 0, "disagree": 0, "too_close_to_tell": 1}}, "r²SCAN-D4 against rev-vdW-DF2": {"on_each_member's_sign": {"agree": 2, "disagree": 0}, "on_each_pair's_order": {"agree": 0, "disagree": 0, "too_close_to_tell": 1}, "mean_difference": -20.0, "mean_absolute_difference_as_percent_of_the_mean_size": 30.6, "mean_absolute_difference_in_changes_between_members_as_percent_of_their_mean_size": null}, "r²SCAN+rVV10 against rev-vdW-DF2": {"on_each_member's_sign": {"agree": 2, "disagree": 0}, "on_each_pair's_order": {"agree": 0, "disagree": 0, "too_close_to_tell": 1}, "mean_difference": -11.2, "mean_absolute_difference_as_percent_of_the_mean_size": 17.1, "mean_absolute_difference_in_changes_between_members_as_percent_of_their_mean_size": null}, "PBE0-D4 against rev-vdW-DF2": {"on_each_member's_sign": {"agree": 2, "disagree": 0}, "on_each_pair's_order": {"agree": 0, "disagree": 0, "too_close_to_tell": 1}, "mean_difference": -15.1, "mean_absolute_difference_as_percent_of_the_mean_size": 23.1, "mean_absolute_difference_in_changes_between_members_as_percent_of_their_mean_size": null}}}, {"quantity": "the temperature at which the crystal's vapour pressure is 133 Pa, in K", "methods_and_checks": ["Plane-wave PAW DFT in VASP 6.6.1, at 520 eV, without spin–orbit coupling. rev-vdW-DF2 relaxed the crystal, with its cell and in its starting symmetry unless a mode at Γ proved clearly unstable, and the free molecule. r²SCAN-D4, r²SCAN+rVV10 and, in all but the dearest crystals, PBE0-D4 are single points on those structures. The compound is taken to stay this crystal and to evaporate whole: melting, other crystal forms, the loss of a ligand and decomposition weren't calculated, so a value doesn't show that it can be sublimed. Every method shares rev-vdW-DF2's harmonic vibrations. The crystal has no thermal expansion or disorder, which overstates the entropy of sublimation and the pressure. The gas is ideal, with one conformer and any mirror image. Above its melting point the real pressure is the liquid's, which is lower. In a check against measurements, rev-vdW-DF2 met our marks for enthalpies and temperatures, but missed our mark for changes between like compounds. They're mostly halides, carbonyls, cyclopentadienyls and β-diketonates, with no amide or alkoxide. Some vibrations, single points and gases' shapes were redone after its first scores. On 69 measured crystals the enthalpy's mean error was 13% in rev-vdW-DF2, 13% in r²SCAN-D4, 19% in r²SCAN+rVV10 and 11% in PBE0-D4, with biases of +8%, +3%, +17% and +3%. Part of that is the measurements', as two of one compound differ by 13% on average, in the 39 that have several. In rev-vdW-DF2 the change between 92 like pairs was off by 14 kJ/mol (81% of its mean size), with the right sign in 40 of the 53 changes of 10 kJ/mol or more. On 29, the kelvins at which a measured pressure is reached were off by 8%, 12%, 8% and 12%, in that order of methods, and the pressures by a mean 1.0, 1.6, 1.0 and 1.7 powers of ten. For the 16 metal-organics, hypothetical packings included, log10 of the calculated pressure over the measured one averaged +1.2, +1.9, +0.1 and +2.4, and 9 M(acac)3's entropies of sublimation were 12 to 20% too high, which r²SCAN+rVV10's high enthalpies offset. Hypothetical packings were off by 24% in 25 enthalpies and 15% in 6 temperatures, in rev-vdW-DF2. The worst temperature, ZrBr4's, was off by -44%."], "members": [{"member": "Zr(BH4)4 in P-43m, COD 1508533", "note": "The crystal has an imaginary mode, of 174i cm⁻¹, so the entropy is less sure, and a lower structure may lie near.", "rev-vdW-DF2": 291.0, "r²SCAN-D4": 197.0, "r²SCAN+rVV10": 238.0, "PBE0-D4": 218.0}, {"member": "Hf(BH4)4 in P-43m, hypothetical, packed as its analogue in COD 1508533", "note": "The crystal has an imaginary mode, of 182i cm⁻¹, so the entropy is less sure, and a lower structure may lie near.", "rev-vdW-DF2": 292.0, "r²SCAN-D4": 198.0, "r²SCAN+rVV10": 239.0, "PBE0-D4": 222.0}], "agreement": {"margin": 5.0, "all methods": {"on_each_member's_sign": {"agree": 2, "disagree": 0}, "on_each_pair's_order": {"agree": 0, "disagree": 0, "too_close_to_tell": 1}}, "r²SCAN-D4 against rev-vdW-DF2": {"on_each_member's_sign": {"agree": 2, "disagree": 0}, "on_each_pair's_order": {"agree": 0, "disagree": 0, "too_close_to_tell": 1}, "mean_difference": -94.0, "mean_absolute_difference_as_percent_of_the_mean_size": 32.2, "mean_absolute_difference_in_changes_between_members_as_percent_of_their_mean_size": null}, "r²SCAN+rVV10 against rev-vdW-DF2": {"on_each_member's_sign": {"agree": 2, "disagree": 0}, "on_each_pair's_order": {"agree": 0, "disagree": 0, "too_close_to_tell": 1}, "mean_difference": -53.0, "mean_absolute_difference_as_percent_of_the_mean_size": 18.2, "mean_absolute_difference_in_changes_between_members_as_percent_of_their_mean_size": null}, "PBE0-D4 against rev-vdW-DF2": {"on_each_member's_sign": {"agree": 2, "disagree": 0}, "on_each_pair's_order": {"agree": 0, "disagree": 0, "too_close_to_tell": 1}, "mean_difference": -71.5, "mean_absolute_difference_as_percent_of_the_mean_size": 24.5, "mean_absolute_difference_in_changes_between_members_as_percent_of_their_mean_size": null}}}]}